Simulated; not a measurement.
{"material": "amorphous AlSmO₃ on InGaAs₂", "family": "amorphous insulators on silicon, germanium and other cubic channels", "design": {"channel": "InGaAs2", "host": "Sm", "guest": "Al", "share": 0.5, "nitrogen": 0}, "what": "one cell of amorphous AlSmO₃", "formula": "Al21Sm21O63", "method": "Quenched from the melt with the learned potential PET-MAD, which also gave the vibrations, and relaxed with its cell in r²SCAN (our DFT code). The gap with vibrations is from one snapshot, so its difference from the gap at rest is noisy. A gap is at Γ. It passes over one filled level for every 20 anions, and up to as many empty ones that are spread over fewer than ten atoms. The optical permittivity is from r²SCAN in VASP.", "check_against_measurements": {"summary": "This method failed its check, against internal photoemission from one group on 12 channels and photoemission from seven groups on silicon. Between channels, a change in the insulator's conduction edge over the channel's valence edge was 0.68 eV off (root mean square), where 0.5 was allowed and predicting no change gives 0.70. A change of insulator was 0.69 eV off for electrons, against 0.64, and 0.87 for holes, against 0.92. Without silica, both were about twice as far off as predicting no change. Against internal photoemission, the conduction edges of insulators other than silica lay 0.5 eV too low on silicon, on average, and 0.5 eV too high on germanium. Barriers for holes were 0.7 eV too high on average, and Al₂O₃'s and HfO₂'s on silicon 0.9 to 2.3 eV too high. Nine of the alloy channels weren't compared, SiGe among them. The channel's gap, which the barrier for electrons subtracts, is unchecked, as are the density, the permittivity and the bonds.", "properties": {}}, "known_limit": "Where our DFT code holds a lanthanide's 4f shell in the core, it uses pslibrary's PAW files with an added f projector. That projector was set by agreement with VASP, so a repeat in VASP isn't wholly independent.", "caveats": ["The learned potential treated Sm as Y. DFT has Sm with its 4f shell in the core, so the edges leave out any 4f levels.", "By our own rule, a cell is partly crystallised if its cations' strongest Bragg peak is over half a perfect crystal's. Glassy ones have 0.15 to 0.4 of it, and some lie between.", "The hybrid's gaps of these glasses can miss those of real films by about 2 eV either way. Silica's is 9.9 eV against a measured 8.9 (Afanas'ev and Stesmans, 2000)."], "quench_ps": 13.8, "partly_crystallised": false, "density_g_cm3": 5.244, "optical_permittivity_zz": 3.277, "gap_ev": {"r2scan": 4.315, "hse06": 5.328, "dielectric_dependent_pbe0": 6.576, "dielectric_dependent_pbe0_with_vibrations": 6.402}, "cations": {"Al": {"anions_around": 4.238, "median_bond_angstrom": 1.774}, "Sm": {"anions_around": 6.286, "median_bond_angstrom": 2.363}}, "largest_force_left_ev_angstrom": 0.049, "structure_from_learned_potential": {"lattice_angstrom": [[11.257, 0.0, 0.0], [0.0, 11.257, 0.0], [0.0, 0.0, 11.257]], "sites_fractional": [["Al", 0.9649, 0.0074, 0.5761], ["O", 0.6649, 0.3556, 0.5308], ["O", 0.6217, 0.9622, 0.0018], ["Al", 0.35, 0.8849, 0.4937], ["Sm", 0.6833, 0.9115, 0.2336], ["O", 0.1511, 0.9621, 0.209], ["O", 0.0305, 0.714, 0.0688], ["Sm", 0.0168, 0.8954, 0.3292], ["O", 0.3195, 0.4044, 0.1976], ["O", 0.2974, 0.5992, 0.7013], ["O", 0.4954, 0.2288, 0.222], ["O", 0.0901, 0.5322, 0.2736], ["O", 0.7249, 0.3165, 0.0087], ["O", 0.0175, 0.0207, 0.7206], ["Sm", 0.6551, 0.9967, 0.5453], ["Al", 0.5236, 0.0796, 0.7666], ["Sm", 0.8002, 0.2671, 0.6534], ["O", 0.4618, 0.3834, 0.6791], ["Al", 0.7399, 0.4248, 0.4108], ["Sm", 0.8907, 0.8362, 0.033], ["O", 0.7338, 0.3071, 0.3108], ["Al", 0.5219, 0.2922, 0.5652], ["Al", 0.0303, 0.4242, 0.5301], ["Sm", 0.2074, 0.9869, 0.7795], ["O", 0.5379, 0.1822, 0.8854], ["O", 0.3257, 0.6325, 0.2342], ["O", 0.9468, 0.4338, 0.9234], ["Sm", 0.1161, 0.1136, 0.0759], ["O", 0.1426, 0.7996, 0.824], ["O", 0.1592, 0.4483, 0.8119], ["O", 0.7294, 0.1231, 0.163], ["O", 0.4108, 0.9772, 0.8067], ["Al", 0.441, 0.1332, 0.3503], ["Al", 0.7946, 0.4283, 0.9256], ["O", 0.8558, 0.4876, 0.1534], ["Sm", 0.6871, 0.5887, 0.153], ["O", 0.5463, 0.7652, 0.2916], ["O", 0.7554, 0.6774, 0.572], ["O", 0.6444, 0.9763, 0.7553], ["Sm", 0.4198, 0.0146, 0.0211], ["Al", 0.2778, 0.5473, 0.8596], ["O", 0.7309, 0.7653, 0.1166], ["Al", 0.3478, 0.5327, 0.1153], ["Al", 0.8399, 0.7686, 0.4838], ["Sm", 0.5572, 0.3845, 0.8702], ["Sm", 0.2221, 0.1787, 0.5033], ["O", 0.9288, 0.0323, 0.9812], ["Al", 0.9841, 0.5753, 0.3736], ["O", 0.5964, 0.088, 0.376], ["O", 0.4927, 0.8505, 0.5489], ["Sm", 0.8584, 0.2972, 0.1632], ["Sm", 0.2016, 0.7775, 0.0062], ["Al", 0.4008, 0.7689, 0.2423], ["Al", 0.4213, 0.5282, 0.6324], ["O", 0.0791, 0.575, 0.5073], ["O", 0.7334, 0.8657, 0.4245], ["O", 0.7981, 0.805, 0.8587], ["O", 0.2245, 0.5607, 0.0185], ["O", 0.5634, 0.7593, 0.8728], ["O", 0.8812, 0.9292, 0.2128], ["O", 0.5666, 0.1587, 0.6374], ["O", 0.8997, 0.4484, 0.4348], ["O", 0.2333, 0.97, 0.9761], ["O", 0.1051, 0.165, 0.8845], ["O", 0.4028, 0.8105, 0.0854], ["O", 0.309, 0.1951, 0.0357], ["O", 0.975, 0.3641, 0.6616], ["O", 0.3468, 0.032, 0.4416], ["Sm", 0.0426, 0.5129, 0.0888], ["O", 0.2754, 0.1623, 0.2824], ["O", 0.5408, 0.6239, 0.6728], ["Sm", 0.5813, 0.6758, 0.4663], ["Sm", 0.2563, 0.2787, 0.8442], ["O", 0.829, 0.0859, 0.5647], ["O", 0.4946, 0.5753, 0.0707], ["Sm", 0.7471, 0.6369, 0.7624], ["O", 0.8389, 0.181, 0.8177], ["O", 0.955, 0.6032, 0.7396], ["O", 0.2659, 0.1621, 0.6913], ["O", 0.3777, 0.4304, 0.9003], ["O", 0.6752, 0.5494, 0.35], ["O", 0.4179, 0.2545, 0.4565], ["O", 0.701, 0.5502, 0.9467], ["Al", 0.3471, 0.2559, 0.1746], ["Al", 0.0068, 0.4632, 0.7837], ["O", 0.0686, 0.046, 0.4641], ["O", 0.0408, 0.2831, 0.1283], ["Sm", 0.7241, 0.1248, 0.9669], ["O", 0.3014, 0.8379, 0.3496], ["Al", 0.4748, 0.707, 0.9885], ["O", 0.412, 0.5548, 0.4798], ["Al", 0.2828, 0.9928, 0.2867], ["Al", 0.6624, 0.8765, 0.8754], ["Sm", 0.4199, 0.7739, 0.7286], ["Al", 0.6407, 0.194, 0.2665], ["O", 0.9213, 0.7131, 0.3621], ["O", 0.1528, 0.3532, 0.4714], ["O", 0.9595, 0.8483, 0.5501], ["O", 0.2572, 0.8529, 0.6147], ["Al", 0.968, 0.1011, 0.8445], ["O", 0.4257, 0.0033, 0.2206], ["O", 0.736, 0.4122, 0.7756], ["Sm", 0.0975, 0.7156, 0.6594], ["Sm", 0.2598, 0.4952, 0.3693], ["O", 0.3507, 0.6885, 0.8959]]}, "structure_after_r2scan": {"lattice_angstrom": [[11.363, -0.093, -0.171], [-0.093, 11.473, 0.065], [-0.171, 0.065, 11.497]], "sites_fractional": [["Al", 0.9588, 0.0103, 0.5763], ["O", 0.6573, 0.3574, 0.5315], ["O", 0.6316, 0.9531, 0.0049], ["Al", 0.3528, 0.8846, 0.4856], ["Sm", 0.6787, 0.9121, 0.2281], ["O", 0.1578, 0.9606, 0.2102], ["O", 0.0321, 0.7091, 0.0689], ["Sm", 0.0196, 0.8979, 0.3328], ["O", 0.3165, 0.4044, 0.1945], ["O", 0.3033, 0.5955, 0.7033], ["O", 0.4962, 0.2387, 0.2281], ["O", 0.0725, 0.5272, 0.2799], ["O", 0.7301, 0.3095, 0.0071], ["O", 0.0136, 0.0214, 0.7189], ["Sm", 0.6536, 0.9969, 0.5461], ["Al", 0.5263, 0.0775, 0.7666], ["Sm", 0.8017, 0.2747, 0.6581], ["O", 0.4593, 0.3808, 0.6764], ["Al", 0.7367, 0.4204, 0.416], ["Sm", 0.8923, 0.8345, 0.0346], ["O", 0.7349, 0.3064, 0.3174], ["Al", 0.5178, 0.2912, 0.5679], ["Al", 0.0305, 0.4225, 0.5344], ["Sm", 0.209, 0.9904, 0.7769], ["O", 0.5407, 0.1715, 0.8879], ["O", 0.3181, 0.63, 0.2332], ["O", 0.9447, 0.4455, 0.9196], ["Sm", 0.1225, 0.1158, 0.075], ["O", 0.1489, 0.8007, 0.8176], ["O", 0.1568, 0.4569, 0.8151], ["O", 0.721, 0.1245, 0.1696], ["O", 0.4128, 0.9775, 0.8017], ["Al", 0.4387, 0.1417, 0.3513], ["Al", 0.7984, 0.4405, 0.9578], ["O", 0.8437, 0.4771, 0.1184], ["Sm", 0.6769, 0.5885, 0.158], ["O", 0.548, 0.7516, 0.2837], ["O", 0.7549, 0.6831, 0.5715], ["O", 0.6431, 0.9749, 0.7606], ["Sm", 0.4278, 0.0222, 0.0173], ["Al", 0.2812, 0.5496, 0.8593], ["O", 0.7351, 0.762, 0.1222], ["Al", 0.3449, 0.5341, 0.118], ["Al", 0.8367, 0.7725, 0.4835], ["Sm", 0.5652, 0.3813, 0.8704], ["Sm", 0.2181, 0.1737, 0.4996], ["O", 0.9377, 0.0322, 0.9782], ["Al", 0.9803, 0.5749, 0.3839], ["O", 0.591, 0.0984, 0.3824], ["O", 0.4925, 0.8477, 0.5427], ["Sm", 0.86, 0.2894, 0.1714], ["Sm", 0.2028, 0.7789, 0.0048], ["Al", 0.4019, 0.7602, 0.2382], ["Al", 0.422, 0.5254, 0.6362], ["O", 0.0819, 0.569, 0.5091], ["O", 0.7329, 0.8676, 0.4214], ["O", 0.7927, 0.8009, 0.8624], ["O", 0.2289, 0.5594, 0.0156], ["O", 0.5578, 0.7608, 0.8785], ["O", 0.8827, 0.9348, 0.2112], ["O", 0.5644, 0.1607, 0.6419], ["O", 0.8954, 0.4483, 0.444], ["O", 0.2384, 0.9739, 0.9746], ["O", 0.109, 0.1622, 0.8794], ["O", 0.4043, 0.809, 0.087], ["O", 0.3155, 0.2029, 0.0331], ["O", 0.9809, 0.3695, 0.6666], ["O", 0.3471, 0.03, 0.4319], ["Sm", 0.0496, 0.5068, 0.0877], ["O", 0.282, 0.1617, 0.2727], ["O", 0.5425, 0.6205, 0.6745], ["Sm", 0.5794, 0.6706, 0.4664], ["Sm", 0.2581, 0.2855, 0.8365], ["O", 0.828, 0.0893, 0.5658], ["O", 0.4861, 0.5826, 0.0762], ["Sm", 0.7456, 0.6288, 0.7618], ["O", 0.8439, 0.1761, 0.8159], ["O", 0.9544, 0.6051, 0.7349], ["O", 0.2661, 0.1653, 0.686], ["O", 0.3829, 0.4374, 0.8945], ["O", 0.6794, 0.5442, 0.3533], ["O", 0.414, 0.2548, 0.4576], ["O", 0.6834, 0.542, 0.9504], ["Al", 0.3511, 0.2601, 0.1713], ["Al", 0.005, 0.4698, 0.785], ["O", 0.0585, 0.0479, 0.4654], ["O", 0.0442, 0.2861, 0.1271], ["Sm", 0.7327, 0.1201, 0.9659], ["O", 0.3158, 0.8374, 0.3406], ["Al", 0.4699, 0.7092, 0.9894], ["O", 0.4077, 0.5511, 0.4854], ["Al", 0.2954, 0.9894, 0.2785], ["Al", 0.6608, 0.8725, 0.8773], ["Sm", 0.418, 0.7729, 0.7249], ["Al", 0.6388, 0.1956, 0.2717], ["O", 0.9218, 0.7118, 0.3733], ["O", 0.1431, 0.3481, 0.472], ["O", 0.9537, 0.8544, 0.5509], ["O", 0.2572, 0.8547, 0.6001], ["Al", 0.9711, 0.0987, 0.8414], ["O", 0.4348, 0.0093, 0.2161], ["O", 0.7423, 0.4169, 0.7826], ["Sm", 0.092, 0.7208, 0.6523], ["Sm", 0.255, 0.4873, 0.3708], ["O", 0.3473, 0.6907, 0.8958]]}, "run_times": ["r²SCAN and HSE06 on the channel's crystal in our DFT code (8 atoms): 279 s on 16 vCPUs (AMD EPYC).", "melt, quench and vibrations of the glass with PET-MAD, 6 runs (105 atoms): 2,243 to 2,611 s each on 4 vCPUs (AMD EPYC).", "r²SCAN relaxation of the glass in our DFT code, 6 runs (105 atoms): 200 to 678 s each on 16 vCPUs (AMD EPYC, Intel Xeon).", "levels of the glass in our DFT code, once with HSE06 and twice with dielectric-dependent PBE0, 6 runs (105 atoms): 163 to 250 s each on 16 vCPUs (AMD EPYC).", "melt and quench of the insulator on the channel with PET-MAD, 10 runs (250 atoms): 831 to 1,536 s each on 16 vCPUs (AMD EPYC, Intel Xeon).", "r²SCAN relaxation of the stack in our DFT code, 10 runs (250 atoms): 314 to 713 s each on 16 vCPUs (AMD EPYC, Intel Xeon)."]}